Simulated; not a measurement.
{"property": "migration barrier of a dopant or an impurity", "host": "YF3", "host_structure": "orthorhombic", "guest": "Pt", "defect": "interstitial Pt", "charge": 2, "unpaired_electrons": 0, "choice_of_charge": "A rough first look in r²SCAN tried the charges +2, +1 and 0. This one was taken as the lowest of those over part of the gap. It needn't be the stable one at a given Fermi level.", "definition": "The highest point of the lowest path that was found on which the guest can travel without end in at least one direction, counted from the defect's lowest form (a form is a relaxed local minimum), at a fixed charge and spin. As for diffusion in equilibrium, the path needn't pass through that form, though a guest that starts there has to get out of it first. The guest may take a host atom's site while that atom stays beside it (within 3.3 Å for the lowest form, unless the path has a lower one, and about 4.6 Å on the way, or 0.3 Å more in the larger cell). It leaves out the energy to form the defect, and any trapping at others.", "method": "Plane-wave PAW DFT in our DFT code, on the host's r²SCAN lattice, with the supercell fixed and all atoms free. Forms were relaxed from many starts and joined by climbing-image elastic bands, in r²SCAN at 420 eV, in 64 sites with one mean-value k-point. The search then went on from its low forms and hops in 256 sites with the Γ point. In all it took 159 relaxations and 118 bands in r²SCAN. r²SCAN's barrier is from single points on the deciding structures, at 520 eV with one mean-value k-point. HSE06's adds to each of those the change from r²SCAN to HSE06 in the 64-site cell, where both relaxed the forms and the bands. HSE06 had no search of its own. The barrier has no spin polarisation. Single points at 420 eV, with the searches' k-points, then tested the lowest form and the highest saddle against r²SCAN's triplet and, if that lay under 2.5 eV above, against a start with opposite spins. Warnings about magnetism can come from those. A charged cell has a uniform background, and no correction, which would nearly cancel in a barrier. There is no zero-point, thermal, spin–orbit or added dispersion term.", "known_errors": "Against measured barriers of interstitials, r²SCAN missed 13 in covalent semiconductors, mostly silicon, by 0.11 eV on average (at worst 0.75 too low); 5 of H, Li and He in TiO₂, SnO₂ and In₂O₃ by 0.42 eV on average (at worst 1.15 too low); and 10 loosely measured ones, most in nitrides, by 0.43 eV on average (at worst 1.15 too low). HSE06 did about as well. None was of a halogen or in HfO₂, ZrO₂ or Al₂O₃, and a measured barrier can include trapping or be along a harder direction. The search can miss a lower form or path. A second one, with other random starts and twice the effort, moved 3 of 97 barriers by over 0.1 eV. VASP, on the same structures, came within 0.02 eV of 18 r²SCAN barriers of closed-shell defects in hosts with a gap, on average, and 0.11 at worst.", "migration_barrier_eV": {"r2SCAN": 1.61, "HSE06": 1.62}, "r2SCAN_barrier_is_for_travel": "along [0 1 0]", "directions": {"about": "These are r²SCAN's as relaxed, and those by extent count from form A. Directions and planes are in the conventional cell, and stand for their equivalents, which together may span more dimensions than one path does. All but the lowest had a lighter search, and so are upper bounds.", "r2SCAN_barriers_by_extent_of_travel_eV": {"along [0 1 0]": 1.61, "in all three dimensions": 2.13}}, "path": {"about": "Structures and energies here are r²SCAN's as relaxed, before the final single points, and energies count from form A. A letter stands for all of a form's copies by symmetry, and a hop may be taken either way. Up to five of the lowest forms are listed, with those on the path. Other atoms than those named may lie well off their sites.", "forms": {"A": {"r2SCAN_energy_eV": 0.0, "is": "Pt between the sites. Nearest to the guest are 4 F at 1.96 to 1.97 Å."}, "B": {"r2SCAN_energy_eV": 0.28, "is": "Pt between the sites. Nearest to the guest are 4 F at 1.94 to 1.98 Å."}, "C": {"r2SCAN_energy_eV": 0.56, "is": "Pt between the sites. Nearest to the guest are 4 F at 1.96 to 1.99 Å."}, "D": {"r2SCAN_energy_eV": 0.67, "is": "Pt between the sites. Nearest to the guest are 4 F at 1.92 to 1.99 Å."}, "E": {"r2SCAN_energy_eV": 0.71, "is": "Pt between the sites. Nearest to the guest are 4 F at 1.91 to 2.00 Å."}, "F": {"r2SCAN_energy_eV": 0.76, "is": "Pt between the sites. Nearest to the guest are 4 F at 1.93 to 2.00 Å."}, "G": {"r2SCAN_energy_eV": 0.81, "is": "Pt between the sites, with a displaced Y atom 2.6 Å from it. Nearest to the guest are 4 F at 1.93 to 2.04 Å."}}, "hops": [{"hop": 1, "between": ["F", "A"], "largest_moves": "Pt by 1.5 Å", "r2SCAN_energies_along_it_eV": [0.76, 0.97, 1.37, 1.23, 1.14, 0.45, 0.07, 0.0]}, {"hop": 2, "between": ["G", "F"], "largest_moves": "Pt by 1.3 Å and Y by 1.0 Å", "r2SCAN_energies_along_it_eV": [0.81, 1.06, 1.16, 1.61, 0.99, 0.76], "is_the_highest": true}, {"hop": 3, "between": ["G", "G"], "largest_moves": "Y by 1.5 Å", "r2SCAN_energies_along_it_eV": [0.81, 0.9, 1.12, 1.16, 1.16, 1.11, 0.9, 0.81]}], "a_sequence_of_hops_that_repeats": [1, 2, 3, 2, 1], "at_the_highest_saddle": "Nearest to the guest are 3 F at 1.95 to 1.98 Å and 2 F at 2.19 Å."}, "r2SCAN_as_relaxed_by_sites_in_the_supercell_eV": {"64": 1.78, "256": 1.61, "64, for the larger cell's form and saddle": 1.78}, "structures": {"about": "The cells are the host's r²SCAN ones. The atoms are those within 4.5 Å of the guest, in Å from it, as r²SCAN relaxed them. The saddle needn't lie beside the lowest form.", "space_group": "Pnma (62)", "conventional_cell_ang": [[6.374, 0.0, 0.0], [0.0, 6.862, 0.0], [0.0, 0.0, 4.377]], "supercell_ang": [[12.748, 0.0, -8.754], [-12.748, 0.0, -8.754], [0.0, 13.723, 8.754]], "lowest_form": ["Pt 0.00 0.00 0.00", "F -0.35 -1.81 -0.66", "F 0.36 1.81 0.66", "F -1.22 -0.23 1.53", "F 1.23 0.23 -1.53", "F 2.42 -0.36 0.75", "F -2.42 0.37 -0.76", "F -0.95 -0.43 -2.78", "F 0.96 0.44 2.78", "Y 1.09 -1.77 2.24", "Y -1.09 1.78 -2.25", "Y -2.54 -1.82 0.30", "Y 2.54 1.83 -0.31", "F -0.91 -2.80 1.63", "F 0.90 2.81 -1.63", "Y 0.85 -1.86 -2.71", "Y -0.85 1.87 2.70", "F 2.09 -2.90 0.53", "F -2.08 2.92 -0.54", "F -3.01 1.76 1.85", "F 3.02 -1.75 -1.86", "F -3.35 -1.80 -1.81", "F 3.35 1.81 1.80", "F -1.09 -3.04 -2.78", "F 1.09 3.05 2.77", "F 1.05 -3.85 -1.69", "F -1.05 3.86 1.68", "F -4.31 -0.45 0.57", "F 4.31 0.46 -0.58", "F -0.17 -1.70 4.04", "F 0.17 1.71 -4.05", "F -2.13 0.43 3.86", "F 2.13 -0.42 -3.87", "Y 4.08 -1.73 0.20", "Y -4.08 1.74 -0.21", "F -2.15 -3.88 -0.49", "F 2.15 3.89 0.49"], "highest_saddle": ["Pt 0.00 0.00 0.00", "F -0.22 1.69 -0.94", "F -1.85 -0.62 -0.18", "F 0.53 -1.57 1.08", "F 1.26 1.03 1.46", "F 1.96 -0.21 -0.95", "Y -0.64 -0.87 -2.46", "F -0.26 -2.63 -1.10", "Y -0.33 -0.43 3.00", "Y 3.00 -0.40 1.00", "F -2.14 0.79 2.26", "F -2.22 0.78 -2.23", "F -1.00 2.97 1.06", "F 0.83 0.70 -3.18", "Y 1.21 3.15 0.42", "F -2.16 -1.67 2.30", "F 3.13 1.81 0.17", "F -3.35 1.68 0.11", "F 1.90 -0.59 3.19", "F 2.86 -2.52 0.16", "F -0.16 1.75 3.40", "F 1.10 -1.83 -3.19", "Y -3.68 -0.46 1.03", "F -2.54 -1.89 -2.23", "Y -2.13 3.00 -1.31", "F 2.05 2.96 -1.88", "Y 1.09 -3.95 0.33", "F -1.10 -3.89 1.01", "F -0.15 -2.62 3.36", "F -3.42 -2.62 0.15", "F -0.20 4.23 -1.01"]}, "warnings_in_any_run_including_those_set_aside": {"cutoff_below_recommended": "The cutoff of 420 eV is below the recommended 500 eV.", "changed_orbitals": "An atom's p, d or f electrons moved to other orbitals or atoms between two SCF runs.", "neb_electronic_states": "The barrier may be based on energies from two different electronic states.", "neb_end_point": "The last end point is at least 0.220 eV higher than another geometry on the same side of the energy maximum, so the barrier from this end point is underestimated.", "lost_moment": "An atom or the cell lost its initial magnetic moment."}, "run_times": ["a first look at one charge, with several r²SCAN relaxations side by side, in our DFT code (65 atoms): 178 s on 16 vCPUs (AMD EPYC).", "a stretch of the search, which is many r²SCAN relaxations and elastic bands, in our DFT code, 2 runs (65 to 257 atoms): 5,505 to 6,047 s each on 16 vCPUs (AMD EPYC).", "r²SCAN single point, in our DFT code, 2 runs (65 atoms): 13 to 15 s each on 16 vCPUs (AMD EPYC).", "r²SCAN single point, at the higher cutoff and on the finer mesh, in our DFT code, 3 runs (257 atoms): 86 to 104 s each on 16 vCPUs (AMD EPYC).", "relaxations in r²SCAN and then in HSE06, in our DFT code (65 atoms): 50 s on 16 vCPUs (AMD EPYC).", "elastic bands in r²SCAN and then in HSE06, with their ends' relaxations, in our DFT code, 2 runs (65 atoms): 224 to 234 s each on 16 vCPUs (AMD EPYC).", "HSE06 single point, in our DFT code (65 atoms): 46 s on 16 vCPUs (AMD EPYC).", "r²SCAN single points that test a closed shell against spin-polarised states, in our DFT code (257 atoms): 442 s on 16 vCPUs (AMD EPYC).", "r²SCAN and HSE06 single points that test a closed shell against spin-polarised states, in our DFT code, 2 runs (65 atoms): 198 to 208 s each on 16 vCPUs (AMD EPYC)."]}